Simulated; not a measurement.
{"formula": "Mn2Au8Zn", "space_group": "C2/m", "property": "orbital make-up of the electronic states", "method": {"name": "r²SCAN, with Löwdin's projections of the states", "program": "our DFT code", "known_error": "In our tests on 61 crystals, our DFT code and VASP agreed within 0.05 eV on a centre and 1 point on a share nine times in ten, but another choice of orbitals often changes a share by 10 to 60% of itself, and typically moves a centre by 0.1 eV, or by 0.3 for an early metal's d and 0.7 for a metal's p."}, "notes": ["Our DFT code projects the states on free atoms' orbitals, made orthogonal by Löwdin's method, and our own script averages over energy, so counts and shares are approximate.", "A shell's centre is the mean energy of the middle 80% of its filled states, over all its element's atoms, and its marks are the means around their 10% and 90% points. Its count includes its share of the bonds, so a formally empty shell has one too.", "In our tests against measurement (in arXiv:1505.05245 and arXiv:2007.11150), r²SCAN put the d states of Zn and Cd 1.6 to 3.2 eV too high.", "Energies are from the Fermi level, and states are counted down to −12 eV, or −17 for Zn 3d. A shell may have gaps between its marks, so its centre is a mean and needn't be a level. Weight in a distant band can pull a mark far out, and the centre too.", "Densities of states are of both spins, and are converged to about 5%, except beside narrow peaks and in dips. Those at the Fermi level are averaged over about 0.1 eV, so beside a steep edge they take in its tail.", "These states are calculated without spin–orbit coupling, which would split Au 5d.", "The remaining notes are on the crystal's structure and ground state.", "r²SCAN can give a metal moments that are too large, or that the real one lacks, and can choose the wrong order."], "caution": "Some of these results are doubtful; see the notes after them.", "structure": {"cell": {"a": 14.489, "b": 4.117, "c": 6.529, "beta": 108.09}, "sites": [["Mn", "4i", 0.2769, 0, 0.3575], ["Au", "4i", 0.0982, 0, 0.4439], ["Au", "4i", 0.179, 0, 0.9093], ["Au", "4i", 0.3593, 0, 0.8124], ["Au", "4i", 0.456, 0, 0.2722], ["Zn", "2a", 0, 0, 0]], "relaxed_in": "r²SCAN", "starting_structure": "a calculated one from the Alexandria database"}, "values": {"filled_shells": {"Mn 3d": {"electrons_per_atom": 5.5, "centre_eV": -3.62, "lower_mark_eV": -5.7, "upper_mark_eV": -2.0}, "Au 5d": {"electrons_per_atom": 9.7, "centre_eV": -4.74, "lower_mark_eV": -6.6, "upper_mark_eV": -2.8}, "Zn 3d": {"electrons_per_atom": 10.0, "centre_eV": -7.74, "lower_mark_eV": -7.9, "upper_mark_eV": -6.7}}, "states_at_the_fermi_level_per_eV_per_atom": 0.26, "mean_states_per_eV_per_atom_in_ranges_from_the_fermi_level": {"−1.5 to 0 eV": 0.31, "−0.3 to 0 eV": 0.27, "0 to 0.3 eV": 0.27, "0 to 1.5 eV": 0.4}, "shares_at_the_fermi_level_percent": {"Mn 3d": 20, "Au 5d": 16, "the rest": 64}, "states_at_the_fermi_level_per_eV_per_atom_of_its_element": {"Mn 3d": 0.29, "Au 5d": 0.057, "Zn 3d": 0.004}}, "ground_state": {"method": "r²SCAN", "program": "our DFT code", "energy_above_hull_meV_per_atom": 26, "magnetic_order": "antiferromagnetic"}, "notes_on_the_results": {"notes": ["Within 1.5 eV of the Fermi level the density of states, per eV and atom and averaged over about 0.1 eV, is highest (0.72) at the upper end of that range. Within 1.5 eV of the Fermi level it is lowest (0.26) at −0.05 eV.", "The rest of the states lies in shells that aren't named, such as most elements' outer s, or in no orbital, as between the atoms. At the Fermi level it is so large that the named shells are a poor description. Most metals' empty p shells aren't projected on, so their neighbours' counts and shares take in part of that weight."]}, "run_times": {"this_property": ["Our DFT code, r²SCAN single point with density of states (11 atoms, 486 k-points, 3,179-point k-mesh for the density of states, spin-polarised): 6.3 min on 16 vCPUs (AMD EPYC)."]}}